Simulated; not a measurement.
{"formula": "Mo0.738Cr0.262Si2", "space_group": "P6_222", "property": "random alloy", "of": {"alloy": "Mo1-xCrxSi2", "x": 0.262}, "method": {"name": "r²SCAN on a special quasirandom cell of 126 atoms, at 0 K and without the entropy of mixing; the gap is HSE06's without spin–orbit coupling, self-consistent on one k-point, plus what a dense mesh adds in the end members, and with degenerate band edges averaged", "program": "The DFT code, and icet 4.0 for the arrangement", "known_error": "In our tests on eight compounds of Cr, Fe, Co or Ni without moments, HSE06's gap was always wider than the measured one, by 0.5 to 2.3 eV, about as much as it lay above plain r²SCAN's; in 15 alloys, mostly of tetrahedral semiconductors, its bowing was 0.2 eV off on average."}, "notes": ["The distances are means over each shared site's 10 nearest atoms.", "r²SCAN puts the magnetic metals Cr, Fe and Co too low in energy beside many of their compounds, so one that has been made can seem unstable, most of all where that element is among its competing phases. In our tests, the formation energies of CoSb, Co₂P, Zr₂Co, HfCo₂, FeGe, FeSi and Cr₃Si lay about 0.1 to 0.2 eV per atom above measured ones, but those of Pt's alloys with Cr or Fe (CrPt₃, FePt, FePt₃ and Fe₃Pt) lay about as far below."], "values": {"band_gap_eV": 0.78, "band_gap_with_spin_orbit_eV": null, "gap_type": "indirect", "valence_top_at": "L", "conduction_bottom_at": "M", "least_direct_gap_eV": 1.17, "bowing_at_this_x_eV": -0.11, "end_members_gaps_in_this_structure_eV": {"MoSi2": 0.54, "CrSi2": 1.38}, "mixing_energy_meV_per_atom": 16.3, "interaction_parameter_eV_per_shared_site": 0.253, "formation_energy_eV_per_atom": -0.373, "density_g_per_cm3": 6.04, "volume_Å3_per_atom": 12.89, "volume_above_vegards_law_percent": 0.5, "mean_nearest_neighbour_distances_Å": {"Mo–Si": 2.6, "Cr–Si": 2.55}}, "structure": {"cell": {"a": 4.536, "c": 6.511}, "sites": [[{"Mo": 0.738, "Cr": 0.262}, "3c", 0.5, 0, 0], ["Si", "6i", 0.1643, 0.3286, 0]], "relaxed_in": "r²SCAN", "starting_structure": "one between the relaxed MoSi2 and CrSi2, both begun in the structure of MoSi2, which is a calculated one from the Materials Project"}, "ground_state": {"method": "r²SCAN", "program": "dft", "energy_above_hull_meV_per_atom": 44}, "notes_on_the_results": {"notes": ["The gap with spin–orbit coupling has no value, since an end member's gap in r²SCAN is too narrow for the coupling's change to be told. Taken as it stands, the coupling's change of 0.00 eV would give 0.78 eV.", "Among measured and predicted phases the hull is of MoSi2 (I4/mmm) and CrSi2 (I4/mmm), and lies 28 meV per atom below the end members in this structure, from which the mixing energy is taken.", "The structure is the supercell's average, in MoSi2's symmetry, and the atoms lie up to 0.09 Å from its sites. A learned potential took the relaxation's first steps, and DFT finished it.", "The formation energy is relative to antiferromagnetic bcc Cr, bcc Mo and diamond Si.", "The CrSi₂ on the hull lies 21 meV per atom below a measured form, which is in space group P6_422 (COD 1532201)."]}, "run_times": {"this_property": ["r²SCAN single point, 7 runs (9 atoms): from 5 s (100 k-points, spin-polarised) to 11 s (112 k-points) on 4 vCPUs, summing to 64 s.", "r²SCAN relaxation, 2 runs (9 atoms, 245 k-points, 5 steps): 10 to 14 s each on 4 vCPUs (AMD EPYC).", "r²SCAN relaxation (126 atoms, 2×2×2 k-mesh, 4 steps): 89 s on 16 vCPUs (AMD EPYC).", "r²SCAN single point with band energies, 7 runs (9 atoms): from 5 s (245 k-points, bands at 11 k-points) to 14 s (245 k-points, bands at 111 k-points) on 4 vCPUs (AMD EPYC), summing to 57 s.", "r²SCAN single point with band energies (126 atoms, 1 k-point, bands at 6 k-points): 40 s on 16 vCPUs (AMD EPYC).", "The learned potential PET-OMat, first guess at the structure, which DFT may not use (9 atoms): 7 s on 4 vCPUs (Intel Xeon).", "The learned potential PET-MAD, relaxations of the shaken end members, with the choice of their supercell (126 atoms): 31 s on 4 vCPUs (Intel Xeon).", "HSE06 single point with band energies, 4 runs (9 atoms, bands at 4 k-points): from 12 s (14 k-points) to 22 s (144 k-points) on 16 vCPUs (AMD EPYC), summing to 70 s.", "icet and the learned potential PET-MAD, search for a special quasirandom structure, and its relaxation to start DFT from (126 atoms): 39 s on 4 vCPUs (Intel Xeon).", "r²SCAN+SOC single point with band energies, 2 runs (9 atoms, 14 k-points, bands at 4 k-points): 13 to 14 s each on 4 vCPUs (AMD EPYC).", "HSE06 single point with unfolded bands (126 atoms, 1 k-point, bands at 2 k-points): 31 min on 16 vCPUs (AMD EPYC).", "Together these used 9.5 vCPU-hours.", "Its runs, timed or not, include those on its pure end members."]}}